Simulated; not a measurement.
{"formula": "YBiHgO4", "space_group": "C2/m", "property": "band gap", "method": {"name": "HSE06, without phonons or spin–orbit coupling, but for the values that name the coupling", "program": "dft", "known_error": "In our tests on 56 compounds of Tl, Pb or Bi, HSE06 without spin–orbit coupling missed the measured gap by 0.5 eV on average, and was usually too wide."}, "notes": ["HSE06's band edges were sought on its k-mesh, at points where the ground state's bands lie at or near their edges, and where its own levels pointed to a narrower gap. So a place that symmetry doesn't fix is usually taken from those bands, and is only rough.", "The change that spin–orbit coupling makes to the gap is from HSE06 made self-consistent with it.", "In our tests on 16 gaps under 4 eV, HSE06 with the coupling was 0.2 eV narrower than measured on average, and it can be 1 eV narrower in an ionic crystal.", "Coordinates of k are in the reciprocal axes of the conventional cell."], "structure": {"cell": {"a": 13.516, "b": 3.686, "c": 10.448, "beta": 122.12}, "sites": [["Y", "4i", 0.1258, 0, 0.467], ["Bi", "4i", 0.345, 0, 0.2004], ["Hg", "4i", 0.3919, 0, 0.8384], ["O", "4i", 0.0808, 0, 0.6498], ["O", "4i", 0.2667, 0, 0.3999], ["O", "4i", 0.3166, 0, 0.9575], ["O", "4i", 0.4603, 0, 0.7092]], "relaxed_in": "r²SCAN", "starting_structure": "a calculated one, made by putting other elements into a structure from the Materials Project or the Crystallography Open Database and relaxing it with the learned potential PET-OMat"}, "values": {"band_gap_eV": 3.07, "gap_type": "indirect", "valence_top_at": "near k = (0, 0.22, 0)", "conduction_bottom_at": "near k = (0.52, 0, −0.68)", "least_direct_gap_eV": 3.18, "least_direct_gap_at": "near k = (0, 0.22, 0)", "band_gap_with_spin_orbit_eV": 2.89, "least_direct_gap_with_spin_orbit_eV": 3.08}, "ground_state": {"method": "r²SCAN", "program": "dft", "energy_above_hull_meV_per_atom": 39, "band_gap_eV": 2.32, "band_gap_with_spin_orbit_eV": 2.18, "magnetic_order": "none"}, "run_times": {"this_property": ["HSE06 single point with band energies, 2 runs (14 atoms): 14 s (24 k-points, bands at 3 k-points) and 50 s (54 k-points, bands at 8 k-points) on 16 vCPUs.", "HSE06+SOC single point with band energies (14 atoms, 24 k-points, bands at 3 k-points): 3.1 min on 16 vCPUs (Intel Xeon).", "Together these used 66 vCPU-minutes."]}}